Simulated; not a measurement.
{"formula": "Ba3MgZn", "space_group": "Cmcm", "property": "relaxed structure and formation energy", "method": {"name": "r²SCAN", "program": "dft", "known_error": "On layered and molecular crystals in our tests, it missed measured formation enthalpies by 0.09 eV per atom on average, and without dispersion forces made volumes 4% too large. Its competing phases and elements may have used any of our builds. Put on one zero, their energies agreed within 0.13 meV per atom in nine of ten, but about one magnetic run in fifty ended in another state."}, "notes": ["A learned potential took the relaxation's first steps, and DFT finished it. No distortion of lower symmetry was looked for, except any that an order of spins or orbitals brings, so the crystal may be unstable against one.", "The hull is built from a list of measured and predicted phases of these elements, in the same method. Most of those were relaxed by a learned potential and then loosely by DFT, which in a few left the potential's cell as it was.", "The states at the Fermi level are averaged over about 0.1 eV.", "A label such as Ba1 counts that element's sites, in the structure's order.", "The formation energy is relative to bcc Ba, hcp Mg and hcp Zn.", "Our list of phases has no other structure of this formula, so none was compared."], "values": {"formation_energy_eV_per_atom": -0.066, "energy_above_hull_meV_per_atom": 52, "cohesive_energy_eV_per_atom": 1.92, "band_gap_eV": 0.0, "states_at_fermi_level_per_eV_per_atom": 1.01, "unenhanced_sommerfeld_coefficient_mJ_per_K2_per_mol_of_atoms": 2.37, "density_g_per_cm3": 3.83, "volume_Å3_per_atom": 43.48, "magnetic_order": "none", "dimensions_of_bonding": 2, "is_polar": false, "nearest_neighbours_Å": {"Ba–Zn": 3.58, "Ba–Mg": 3.61}, "neighbours": {"Ba1": "2 Zn at 3.59 Å, 2 Mg at 3.62 Å and 5 Ba (1 at 4.15 and 4 at 4.27 Å)", "Ba2": "4 Mg at 3.70 Å, 4 Zn at 3.73 Å and 6 Ba (1 at 4.13, 1 at 4.15 and 4 at 4.27 Å)", "Ba3": "2 Zn at 3.58 Å, 2 Mg at 3.61 Å and 5 Ba (1 at 4.13 and 4 at 4.27 Å)", "Mg": "8 Ba (2 at 3.61, 2 at 3.62 and 4 at 3.70 Å) [cube]", "Zn": "8 Ba (2 at 3.58, 2 at 3.59 and 4 at 3.73 Å)"}, "lowest_mixture_of_other_formulas": [{"formula": "Ba2Zn", "space_group": "I4/mmm", "share_of_atoms": 0.6, "formation_energy_eV_per_atom": -0.149, "structure_is_from": "the Materials Project"}, {"formula": "BaMg2", "space_group": "P6_3/mmc", "share_of_atoms": 0.3, "formation_energy_eV_per_atom": -0.097, "structure_is_from": "the Materials Project"}, {"formula": "Ba", "share_of_atoms": 0.1}], "energy_above_that_mixture_meV_per_atom": 52}, "structure": {"cell": {"a": 6.035, "b": 23.882, "c": 6.033}, "sites": [["Ba", "4c", 0, 0.0763, 0.25], ["Ba", "4c", 0, 0.2499, 0.25], ["Ba", "4c", 0, 0.4229, 0.25], ["Mg", "4c", 0, 0.8398, 0.25], ["Zn", "4c", 0, 0.6581, 0.25]], "relaxed_in": "r²SCAN", "before_relaxation": {"source": "a calculated one from the Alexandria database", "space_group": "Cmcm", "cell": {"a": 6.041, "b": 23.728, "c": 6.037}, "sites": [["Ba", "4c", 0, 0.0739, 0.25], ["Ba", "4c", 0, 0.2499, 0.25], ["Ba", "4c", 0, 0.4254, 0.25], ["Mg", "4c", 0, 0.8408, 0.25], ["Zn", "4c", 0, 0.6572, 0.25]]}}, "notes_on_the_results": {"notes": ["The strongest bonds, judged by their lengths, form layers, and the shortest contact between those is Ba–Ba at 4.73 Å.", "The relaxed crystal is itself among the listed phases, one from Alexandria.", "No lower state came from starting with parallel or opposed spins. The first, coarse run had moments, which died in the relaxation."]}, "run_times": {"relaxation_and_ground_state": ["The learned potential PET-MAD, first guess at the structure, which DFT may not use (10 atoms): 16 s on 4 vCPUs (AMD EPYC).", "r²SCAN single point, 7 runs (10 atoms): from 11 s (72 k-points, light settings) to 62 s (72 k-points, spin-polarised, light settings) on 4 vCPUs (AMD EPYC), summing to 4.7 min.", "r²SCAN single point, 2 runs (20 atoms, 36 k-points, spin-polarised, light settings): 37 to 41 s each on 16 vCPUs (AMD EPYC).", "r²SCAN relaxation, 3 runs (10 atoms): from 15 s (224 k-points, 4 steps) to 56 s (100 k-points, spin-polarised, 6 steps) on 16 vCPUs (AMD EPYC), summing to 2.1 min.", "r²SCAN single point with band energies (10 atoms, 100 k-points, bands at 102 k-points): 13 s on 16 vCPUs (AMD EPYC).", "Together these used 77 vCPU-minutes."]}}